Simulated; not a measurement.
{"material": "amorphous Mg₂Nb₂O₇ on 4H-SiC", "family": "amorphous insulators on GaN and silicon carbide", "design": {"channel": "4H-SiC", "host": "Mg", "guest": "Nb", "share": 0.5, "nitrogen": 0}, "what": "one periodic stack of amorphous Mg₂Nb₂O₇ and 4H-SiC(0001), with two interfaces", "formula": "Mg18Nb18C120H24O75Si120", "method": "Quenched from the melt with the learned potential PET-MAD, and partly relaxed in r²SCAN with the channel's inner planes held. The barriers use this stack's line-up, HSE06 edges for the channel, and dielectric-dependent PBE0 edges for the vibrating glass. The channel is two mirrored halves, whose backs are capped with hydrogen and face each other across a gap.", "check_against_measurements": {"summary": "Barriers for holes were compared with 18 photoemission values from three groups, mostly of simple oxides on GaN. A change of insulator within one group's values was 0.63 eV off, against 1.03 eV for predicting no change, but among the metal oxides alone it was hardly better than predicting no change. Barriers for electrons failed the same check (1.6 eV off, no better than no change), and oxynitrides, the interface's own dipole and the other properties are unchecked.", "properties": {"barrier for holes": {"bar": "missed, with an error in a change of 0.63 eV, where 0.5 was allowed and predicting no change gives 1.03", "least_change_taken_as_resolved": "0.65 eV"}}, "failed": {"barrier for electrons": "an error in a change of 1.63 eV, against a bar of 0.50 and 1.60 for predicting no change"}}, "known_limit": "Against 12 measured cases on GaN and SiC, ten of this method's conduction edges were within about 0.8 eV, as often high as low. MgO's was about 3 eV too low, and that of an oxide of Al and Ti 1.5 eV too high. So a change in the barrier for electrons between insulators was no better than predicting none.", "caveats": ["By our own rule, a cell is partly crystallised if its cations' strongest Bragg peak is over half a perfect crystal's. Glassy ones have 0.15 to 0.4 of it, and some lie between.", "The hybrid's gaps of these glasses can miss those of real films by about 2 eV either way. Silica's is 9.9 eV against a measured 8.9 (Afanas'ev and Stesmans, 2000), and MgO's barriers on GaN are 2.3 eV for holes and 0.1 for electrons, against a measured 1.2 and 2.8 (Supardan and colleagues, 2019)."], "quench_ps": 14.4, "partly_crystallised": false, "strongest_bragg_peak_of_the_cations": 0.294, "barriers_ev": {"electrons": -0.59, "holes": 3.133}, "r2scan_gap_at_one_k_point_ev": 1.05, "largest_force_left_ev_angstrom": 0.05, "structure_from_learned_potential": {"lattice_angstrom": [[9.228, 5.328, 0.0], [-9.228, 5.328, 0.0], [0.0, 0.0, 45.784]], "sites_fractional": [["Si", 0.9984, 0.4989, 0.5974], ["Si", 0.1619, 0.8304, 0.5989], ["Si", 0.0011, 0.0032, 0.6], ["Si", 0.1661, 0.3318, 0.6005], ["Si", 0.3339, 0.6681, 0.5977], ["Si", 0.333, 0.1704, 0.5996], ["Si", 0.5025, 0.505, 0.5982], ["Si", 0.6671, 0.8363, 0.5977], ["Si", 0.4952, 0.0003, 0.5992], ["Si", 0.6692, 0.3394, 0.5968], ["Si", 0.8393, 0.6708, 0.5991], ["Si", 0.8326, 0.1698, 0.5982], ["C", 0.1664, 0.6665, 0.5848], ["C", 0.3292, 0.0003, 0.5856], ["C", 0.1678, 0.1689, 0.5851], ["C", 0.3329, 0.5003, 0.5854], ["C", 0.4996, 0.8359, 0.5845], ["C", 0.5005, 0.3367, 0.5847], ["C", 0.6701, 0.6698, 0.5851], ["C", 0.8331, 0.0029, 0.5851], ["C", 0.6644, 0.1678, 0.5851], ["C", 0.835, 0.5034, 0.5836], ["C", 0.0009, 0.8362, 0.585], ["C", 0.0014, 0.3336, 0.5847], ["Si", 0.1666, 0.6667, 0.5436], ["Si", 0.332, 0.0, 0.5441], ["Si", 0.1669, 0.167, 0.5441], ["Si", 0.3328, 0.4994, 0.5439], ["Si", 0.5, 0.834, 0.5435], ["Si", 0.4997, 0.3338, 0.5436], ["Si", 0.6676, 0.6671, 0.5437], ["Si", 0.8335, 0.0006, 0.5439], ["Si", 0.6661, 0.1665, 0.5437], ["Si", 0.8336, 0.5008, 0.5431], ["Si", 0.0003, 0.8341, 0.5439], ["Si", 0.0006, 0.3331, 0.5437], ["C", 0.1667, 0.5, 0.5299], ["C", 0.3333, 0.8333, 0.5299], ["C", 0.1667, 1.0, 0.5299], ["C", 0.3333, 0.3333, 0.5299], ["C", 0.5, 0.6667, 0.5299], ["C", 0.5, 0.1667, 0.5299], ["C", 0.6667, 0.5, 0.5299], ["C", 0.8333, 0.8333, 0.5299], ["C", 0.6667, 1.0, 0.5299], ["C", 0.8333, 0.3333, 0.5299], ["C", 0.0, 0.6667, 0.5299], ["C", 0.0, 0.1667, 0.5299], ["Si", 0.1667, 0.5, 0.4886], ["Si", 0.3333, 0.8333, 0.4886], ["Si", 0.1667, 1.0, 0.4886], ["Si", 0.3333, 0.3333, 0.4886], ["Si", 0.5, 0.6667, 0.4886], ["Si", 0.5, 0.1667, 0.4886], ["Si", 0.6667, 0.5, 0.4886], ["Si", 0.8333, 0.8333, 0.4886], ["Si", 0.6667, 1.0, 0.4886], ["Si", 0.8333, 0.3333, 0.4886], ["Si", 0.0, 0.6667, 0.4886], ["Si", 0.0, 0.1667, 0.4886], ["C", 0.1667, 0.6667, 0.4748], ["C", 0.3333, 0.0, 0.4748], ["C", 0.1667, 0.1667, 0.4748], ["C", 0.3333, 0.5, 0.4748], ["C", 0.5, 0.8333, 0.4748], ["C", 0.5, 0.3333, 0.4748], ["C", 0.6667, 0.6667, 0.4748], ["C", 0.8333, 0.0, 0.4748], ["C", 0.6667, 0.1667, 0.4748], ["C", 0.8333, 0.5, 0.4748], ["C", 0.0, 0.8333, 0.4748], ["C", 0.0, 0.3333, 0.4748], ["Si", 0.1667, 0.6667, 0.4336], ["Si", 0.3333, 0.0, 0.4336], ["Si", 0.1667, 0.1667, 0.4336], ["Si", 0.3333, 0.5, 0.4336], ["Si", 0.5, 0.8333, 0.4336], ["Si", 0.5, 0.3333, 0.4336], ["Si", 0.6667, 0.6667, 0.4336], ["Si", 0.8333, 0.0, 0.4336], ["Si", 0.6667, 0.1667, 0.4336], ["Si", 0.8333, 0.5, 0.4336], ["Si", 0.0, 0.8333, 0.4336], ["Si", 0.0, 0.3333, 0.4336], ["C", 1.0, 0.5, 0.4199], ["C", 0.1667, 0.8333, 0.4199], ["C", 0.0, 0.0, 0.4199], ["C", 0.1667, 0.3333, 0.4199], ["C", 0.3333, 0.6667, 0.4199], ["C", 0.3333, 0.1667, 0.4199], ["C", 0.5, 0.5, 0.4199], ["C", 0.6667, 0.8333, 0.4199], ["C", 0.5, 1.0, 0.4199], ["C", 0.6667, 0.3333, 0.4199], ["C", 0.8333, 0.6667, 0.4199], ["C", 0.8333, 0.1667, 0.4199], ["Si", 1.0, 0.5, 0.3786], ["Si", 0.1667, 0.8333, 0.3786], ["Si", 0.0, 0.0, 0.3786], ["Si", 0.1667, 0.3333, 0.3786], ["Si", 0.3333, 0.6667, 0.3786], ["Si", 0.3333, 0.1667, 0.3786], ["Si", 0.5, 0.5, 0.3786], ["Si", 0.6667, 0.8333, 0.3786], ["Si", 0.5, 1.0, 0.3786], ["Si", 0.6667, 0.3333, 0.3786], ["Si", 0.8333, 0.6667, 0.3786], ["Si", 0.8333, 0.1667, 0.3786], ["C", 0.1667, 0.6667, 0.3648], ["C", 0.3333, 0.0, 0.3648], ["C", 0.1667, 0.1667, 0.3648], ["C", 0.3333, 0.5, 0.3648], ["C", 0.5, 0.8333, 0.3648], ["C", 0.5, 0.3333, 0.3648], ["C", 0.6667, 0.6667, 0.3648], ["C", 0.8333, 0.0, 0.3648], ["C", 0.6667, 0.1667, 0.3648], ["C", 0.8333, 0.5, 0.3648], ["C", 0.0, 0.8333, 0.3648], ["C", 0.0, 0.3333, 0.3648], ["H", 0.1667, 0.6667, 0.3414], ["H", 0.3333, 0.0, 0.3414], ["H", 0.1667, 0.1667, 0.3414], ["H", 0.3333, 0.5, 0.3414], ["H", 0.5, 0.8333, 0.3414], ["H", 0.5, 0.3333, 0.3414], ["H", 0.6667, 0.6667, 0.3414], ["H", 0.8333, 0.0, 0.3414], ["H", 0.6667, 0.1667, 0.3414], ["H", 0.8333, 0.5, 0.3414], ["H", 0.0, 0.8333, 0.3414], ["H", 0.0, 0.3333, 0.3414], ["Si", 0.996, 0.4968, 0.9996], ["Si", 0.1646, 0.8317, 0.002], ["Si", 0.0008, 0.0025, 0.9989], ["Si", 0.1679, 0.3371, 0.0002], ["Si", 0.3313, 0.6659, 0.0004], ["Si", 0.3308, 0.1626, 0.999], ["Si", 0.5014, 0.5006, 0.9993], ["Si", 0.6631, 0.8338, 0.9988], ["Si", 0.4948, 0.9978, 0.9985], ["Si", 0.6654, 0.3359, 0.9982], ["Si", 0.8336, 0.6686, 0.9994], ["Si", 0.8361, 0.1659, 0.9975], ["C", 0.1638, 0.6636, 0.014], ["C", 0.3322, 0.9993, 0.0142], ["C", 0.1672, 0.168, 0.0131], ["C", 0.3353, 0.5018, 0.0139], ["C", 0.4976, 0.8338, 0.0134], ["C", 0.4977, 0.3312, 0.0127], ["C", 0.6664, 0.6685, 0.0132], ["C", 0.832, 0.9994, 0.0126], ["C", 0.6662, 0.1663, 0.0111], ["C", 0.8314, 0.5003, 0.0135], ["C", 0.9992, 0.8353, 0.0137], ["C", 0.9983, 0.332, 0.0137], ["Si", 0.166, 0.6657, 0.0551], ["Si", 0.3337, 0.0003, 0.0551], ["Si", 0.1669, 0.1668, 0.0545], ["Si", 0.3339, 0.5004, 0.0549], ["Si", 0.4998, 0.8336, 0.0547], ["Si", 0.4996, 0.3328, 0.0544], ["Si", 0.6666, 0.6672, 0.0545], ["Si", 0.8331, 0.0001, 0.0543], ["Si", 0.6669, 0.1667, 0.0537], ["Si", 0.8328, 0.4998, 0.0546], ["Si", 0.9994, 0.8338, 0.0549], ["Si", 0.9992, 0.3327, 0.0547], ["C", 0.1667, 0.5, 0.0686], ["C", 0.3333, 0.8333, 0.0686], ["C", 0.1667, 1.0, 0.0686], ["C", 0.3333, 0.3333, 0.0686], ["C", 0.5, 0.6667, 0.0686], ["C", 0.5, 0.1667, 0.0686], ["C", 0.6667, 0.5, 0.0686], ["C", 0.8333, 0.8333, 0.0686], ["C", 0.6667, 1.0, 0.0686], ["C", 0.8333, 0.3333, 0.0686], ["C", 0.0, 0.6667, 0.0686], ["C", 0.0, 0.1667, 0.0686], ["Si", 0.1667, 0.5, 0.11], ["Si", 0.3333, 0.8333, 0.11], ["Si", 0.1667, 1.0, 0.11], ["Si", 0.3333, 0.3333, 0.11], ["Si", 0.5, 0.6667, 0.11], ["Si", 0.5, 0.1667, 0.11], ["Si", 0.6667, 0.5, 0.11], ["Si", 0.8333, 0.8333, 0.11], ["Si", 0.6667, 1.0, 0.11], ["Si", 0.8333, 0.3333, 0.11], ["Si", 0.0, 0.6667, 0.11], ["Si", 0.0, 0.1667, 0.11], ["C", 0.1667, 0.6667, 0.1238], ["C", 0.3333, 0.0, 0.1238], ["C", 0.1667, 0.1667, 0.1238], ["C", 0.3333, 0.5, 0.1238], ["C", 0.5, 0.8333, 0.1238], ["C", 0.5, 0.3333, 0.1238], ["C", 0.6667, 0.6667, 0.1238], ["C", 0.8333, 0.0, 0.1238], ["C", 0.6667, 0.1667, 0.1238], ["C", 0.8333, 0.5, 0.1238], ["C", 0.0, 0.8333, 0.1238], ["C", 0.0, 0.3333, 0.1238], ["Si", 0.1667, 0.6667, 0.165], ["Si", 0.3333, 0.0, 0.165], ["Si", 0.1667, 0.1667, 0.165], ["Si", 0.3333, 0.5, 0.165], ["Si", 0.5, 0.8333, 0.165], ["Si", 0.5, 0.3333, 0.165], ["Si", 0.6667, 0.6667, 0.165], ["Si", 0.8333, 0.0, 0.165], ["Si", 0.6667, 0.1667, 0.165], ["Si", 0.8333, 0.5, 0.165], ["Si", 0.0, 0.8333, 0.165], ["Si", 0.0, 0.3333, 0.165], ["C", 1.0, 0.5, 0.1786], ["C", 0.1667, 0.8333, 0.1786], ["C", 0.0, 0.0, 0.1786], ["C", 0.1667, 0.3333, 0.1786], ["C", 0.3333, 0.6667, 0.1786], ["C", 0.3333, 0.1667, 0.1786], ["C", 0.5, 0.5, 0.1786], ["C", 0.6667, 0.8333, 0.1786], ["C", 0.5, 1.0, 0.1786], ["C", 0.6667, 0.3333, 0.1786], ["C", 0.8333, 0.6667, 0.1786], ["C", 0.8333, 0.1667, 0.1786], ["Si", 1.0, 0.5, 0.22], ["Si", 0.1667, 0.8333, 0.22], ["Si", 0.0, 0.0, 0.22], ["Si", 0.1667, 0.3333, 0.22], ["Si", 0.3333, 0.6667, 0.22], ["Si", 0.3333, 0.1667, 0.22], ["Si", 0.5, 0.5, 0.22], ["Si", 0.6667, 0.8333, 0.22], ["Si", 0.5, 1.0, 0.22], ["Si", 0.6667, 0.3333, 0.22], ["Si", 0.8333, 0.6667, 0.22], ["Si", 0.8333, 0.1667, 0.22], ["C", 0.1667, 0.6667, 0.2338], ["C", 0.3333, 0.0, 0.2338], ["C", 0.1667, 0.1667, 0.2338], ["C", 0.3333, 0.5, 0.2338], ["C", 0.5, 0.8333, 0.2338], ["C", 0.5, 0.3333, 0.2338], ["C", 0.6667, 0.6667, 0.2338], ["C", 0.8333, 0.0, 0.2338], ["C", 0.6667, 0.1667, 0.2338], ["C", 0.8333, 0.5, 0.2338], ["C", 0.0, 0.8333, 0.2338], ["C", 0.0, 0.3333, 0.2338], ["H", 0.1667, 0.6667, 0.2571], ["H", 0.3333, 0.0, 0.2571], ["H", 0.1667, 0.1667, 0.2571], ["H", 0.3333, 0.5, 0.2571], ["H", 0.5, 0.8333, 0.2571], ["H", 0.5, 0.3333, 0.2571], ["H", 0.6667, 0.6667, 0.2571], ["H", 0.8333, 0.0, 0.2571], ["H", 0.6667, 0.1667, 0.2571], ["H", 0.8333, 0.5, 0.2571], ["H", 0.0, 0.8333, 0.2571], ["H", 0.0, 0.3333, 0.2571], ["Mg", 0.1545, 0.9062, 0.7294], ["O", 0.8514, 0.6677, 0.6346], ["O", 0.6054, 0.6726, 0.8558], ["O", 0.1495, 0.8046, 0.6348], ["O", 0.6453, 0.9932, 0.7978], ["Mg", 0.9793, 0.1482, 0.6574], ["Nb", 0.3954, 0.2842, 0.8941], ["O", 0.1645, 0.8249, 0.9662], ["O", 0.613, 0.1524, 0.8485], ["O", 0.9432, 0.6009, 0.7871], ["O", 0.9016, 0.4355, 0.8518], ["O", 0.1322, 0.7168, 0.8423], ["Nb", 0.2585, 0.6522, 0.8342], ["O", 0.0171, 0.2641, 0.9009], ["O", 0.5303, 0.383, 0.6864], ["O", 0.0184, 0.6774, 0.7248], ["Nb", 0.8071, 0.8551, 0.709], ["O", 0.1601, 0.5157, 0.739], ["O", 0.1728, 0.299, 0.7744], ["O", 0.6378, 0.6754, 0.6855], ["O", 0.9808, 0.9511, 0.7339], ["O", 0.7262, 0.6498, 0.7332], ["O", 0.3518, 0.1907, 0.6353], ["O", 0.1748, 0.3486, 0.9649], ["O", 0.1915, 0.4983, 0.8589], ["Mg", 0.5118, 0.1797, 0.6531], ["O", 0.9848, 0.327, 0.6835], ["O", 0.9185, 0.7626, 0.8581], ["O", 0.2887, 0.329, 0.9167], ["O", 0.4318, 0.4041, 0.7947], ["O", 0.8524, 0.5137, 0.6792], ["Mg", 0.3467, 0.4987, 0.9435], ["Nb", 0.7054, 0.04, 0.7581], ["Nb", 0.0247, 0.7207, 0.6711], ["O", 0.4252, 0.5531, 0.745], ["Mg", 0.0829, 0.7682, 0.8823], ["O", 0.6756, 0.3485, 0.633], ["Nb", 0.7846, 0.7912, 0.879], ["O", 0.3632, 0.0989, 0.9006], ["O", 0.591, 0.3952, 0.8996], ["Mg", 0.8138, 0.0965, 0.8968], ["O", 0.4778, 0.0004, 0.6346], ["Mg", 0.9062, 0.6017, 0.8288], ["O", 0.4274, 0.8269, 0.8458], ["O", 0.3211, 0.1314, 0.963], ["Mg", 0.0411, 0.1888, 0.9411], ["O", 0.6473, 0.839, 0.963], ["O", 0.7652, 0.9839, 0.8564], ["Mg", 0.3458, 0.3501, 0.6575], ["Mg", 0.6828, 0.5291, 0.6577], ["Mg", 0.4083, 0.2447, 0.7708], ["O", 0.4706, 0.981, 0.9625], ["Mg", 0.9149, 0.8428, 0.9377], ["O", 0.5447, 0.3627, 0.7421], ["Nb", 0.1686, 0.4776, 0.699], ["O", 0.9804, 0.4865, 0.6327], ["O", 0.8052, 0.3039, 0.9013], ["O", 0.6729, 0.351, 0.9624], ["O", 0.6188, 0.1356, 0.7435], ["Mg", 0.7007, 0.3416, 0.8691], ["O", 0.1671, 0.3228, 0.6363], ["Nb", 0.5047, 0.7086, 0.6608], ["Nb", 0.5182, 0.4999, 0.8335], ["Nb", 0.0026, 0.4197, 0.8843], ["O", 0.9196, 0.8019, 0.6845], ["Nb", 0.3131, 0.4941, 0.7789], ["O", 0.7634, 0.6734, 0.9092], ["O", 0.3251, 0.6609, 0.9641], ["O", 0.8776, 0.9527, 0.9043], ["O", 0.46, 0.6644, 0.9156], ["O", 0.6494, 0.8277, 0.6335], ["Nb", 0.0841, 0.6473, 0.7598], ["O", 0.6681, 0.2142, 0.6806], ["O", 0.8379, 0.1889, 0.6342], ["O", 0.3196, 0.8293, 0.9197], ["O", 0.8412, 0.0084, 0.6879], ["O", 0.0044, 0.0116, 0.9632], ["O", 0.0651, 0.5918, 0.9042], ["O", 0.6779, 0.4782, 0.8328], ["Nb", 0.8417, 0.3455, 0.6612], ["O", 0.104, 0.8895, 0.9162], ["Nb", 0.093, 0.1588, 0.7425], ["O", 0.9051, 0.1521, 0.7532], ["Mg", 0.1528, 0.6562, 0.9443], ["O", 0.2436, 0.1133, 0.7483], ["O", 0.3469, 0.6802, 0.6337], ["Nb", 0.5524, 0.5171, 0.7203], ["O", 0.8537, 0.1757, 0.9615], ["O", 0.1543, 0.62, 0.6804], ["O", 0.6685, 0.8783, 0.737], ["O", 0.5066, 0.5011, 0.9638], ["O", 0.9923, 0.4936, 0.9638], ["Mg", 0.6148, 0.2724, 0.7155], ["Mg", 0.326, 0.8442, 0.6597], ["O", 0.5078, 0.5156, 0.6345], ["Nb", 0.6127, 0.989, 0.8393], ["O", 0.1965, 0.8799, 0.6876], ["Mg", 0.8222, 0.3255, 0.9446], ["O", 0.3794, 0.3385, 0.8545], ["O", 0.1558, 0.2633, 0.7091], ["O", 0.3529, 0.5128, 0.6844], ["O", 0.6139, 0.969, 0.9062], ["O", 0.2223, 0.8362, 0.7633], ["O", 0.4193, 0.6063, 0.8135], ["Mg", 0.6703, 0.5171, 0.9407], ["O", 0.4739, 0.8258, 0.683], ["Nb", 0.2845, 0.974, 0.936], ["Nb", 0.5076, 0.834, 0.9335], ["O", 0.8334, 0.6741, 0.964], ["O", 0.196, 0.5804, 0.7935], ["O", 0.9998, 0.0105, 0.6345]]}, "structure_after_r2scan": {"lattice_angstrom": [[9.228, 5.328, 0.0], [-9.228, 5.328, 0.0], [0.0, 0.0, 45.784]], "sites_fractional": [["Si", 0.9976, 0.4988, 0.5979], ["Si", 0.1628, 0.8302, 0.5978], ["Si", 0.0003, 0.001, 0.6001], ["Si", 0.1641, 0.33, 0.6006], ["Si", 0.3331, 0.667, 0.5977], ["Si", 0.3317, 0.1686, 0.5995], ["Si", 0.5013, 0.5042, 0.5979], ["Si", 0.666, 0.8352, 0.5979], ["Si", 0.4956, 0.0015, 0.5997], ["Si", 0.6683, 0.3371, 0.5969], ["Si", 0.8388, 0.6697, 0.5986], ["Si", 0.8316, 0.1685, 0.598], ["C", 0.1658, 0.665, 0.5848], ["C", 0.3299, 0.0, 0.5855], ["C", 0.1664, 0.1674, 0.5853], ["C", 0.3314, 0.4991, 0.5856], ["C", 0.499, 0.8358, 0.585], ["C", 0.5001, 0.3357, 0.585], ["C", 0.6696, 0.6694, 0.5852], ["C", 0.8324, 0.0016, 0.5855], ["C", 0.6641, 0.1668, 0.5852], ["C", 0.8341, 0.5018, 0.5839], ["C", 0.0006, 0.8353, 0.5848], ["C", 0.0003, 0.3334, 0.5852], ["Si", 0.1664, 0.666, 0.5434], ["Si", 0.3323, 0.0, 0.5439], ["Si", 0.1667, 0.1667, 0.5441], ["Si", 0.3324, 0.4991, 0.5439], ["Si", 0.4998, 0.8341, 0.5437], ["Si", 0.4997, 0.3337, 0.5436], ["Si", 0.6676, 0.6671, 0.5437], ["Si", 0.8333, 0.0003, 0.5439], ["Si", 0.6659, 0.1661, 0.5436], ["Si", 0.8335, 0.5004, 0.5432], ["Si", 0.0002, 0.834, 0.5437], ["Si", 0.0005, 0.3332, 0.5438], ["C", 0.1667, 0.5, 0.5299], ["C", 0.3333, 0.8333, 0.5299], ["C", 0.1667, 1.0, 0.5299], ["C", 0.3333, 0.3333, 0.5299], ["C", 0.5, 0.6667, 0.5299], ["C", 0.5, 0.1667, 0.5299], ["C", 0.6667, 0.5, 0.5299], ["C", 0.8333, 0.8333, 0.5299], ["C", 0.6667, 1.0, 0.5299], ["C", 0.8333, 0.3333, 0.5299], ["C", 0.0, 0.6667, 0.5299], ["C", 0.0, 0.1667, 0.5299], ["Si", 0.1667, 0.5, 0.4886], ["Si", 0.3333, 0.8333, 0.4886], ["Si", 0.1667, 1.0, 0.4886], ["Si", 0.3333, 0.3333, 0.4886], ["Si", 0.5, 0.6667, 0.4886], ["Si", 0.5, 0.1667, 0.4886], ["Si", 0.6667, 0.5, 0.4886], ["Si", 0.8333, 0.8333, 0.4886], ["Si", 0.6667, 1.0, 0.4886], ["Si", 0.8333, 0.3333, 0.4886], ["Si", 0.0, 0.6667, 0.4886], ["Si", 0.0, 0.1667, 0.4886], ["C", 0.1667, 0.6667, 0.4748], ["C", 0.3333, 0.0, 0.4748], ["C", 0.1667, 0.1667, 0.4748], ["C", 0.3333, 0.5, 0.4748], ["C", 0.5, 0.8333, 0.4748], ["C", 0.5, 0.3333, 0.4748], ["C", 0.6667, 0.6667, 0.4748], ["C", 0.8333, 0.0, 0.4748], ["C", 0.6667, 0.1667, 0.4748], ["C", 0.8333, 0.5, 0.4748], ["C", 0.0, 0.8333, 0.4748], ["C", 0.0, 0.3333, 0.4748], ["Si", 0.1667, 0.6667, 0.4336], ["Si", 0.3333, 0.0, 0.4336], ["Si", 0.1667, 0.1667, 0.4336], ["Si", 0.3333, 0.5, 0.4336], ["Si", 0.5, 0.8333, 0.4336], ["Si", 0.5, 0.3333, 0.4336], ["Si", 0.6667, 0.6667, 0.4336], ["Si", 0.8333, 0.0, 0.4336], ["Si", 0.6667, 0.1667, 0.4336], ["Si", 0.8333, 0.5, 0.4336], ["Si", 0.0, 0.8333, 0.4336], ["Si", 0.0, 0.3333, 0.4336], ["C", 1.0, 0.5, 0.4199], ["C", 0.1667, 0.8333, 0.4199], ["C", 0.0, 0.0, 0.4199], ["C", 0.1667, 0.3333, 0.4199], ["C", 0.3333, 0.6667, 0.4199], ["C", 0.3333, 0.1667, 0.4199], ["C", 0.5, 0.5, 0.4199], ["C", 0.6667, 0.8333, 0.4199], ["C", 0.5, 1.0, 0.4199], ["C", 0.6667, 0.3333, 0.4199], ["C", 0.8333, 0.6667, 0.4199], ["C", 0.8333, 0.1667, 0.4199], ["Si", 1.0, 0.5, 0.3786], ["Si", 0.1667, 0.8333, 0.3786], ["Si", 0.0, 0.0, 0.3786], ["Si", 0.1667, 0.3333, 0.3786], ["Si", 0.3333, 0.6667, 0.3786], ["Si", 0.3333, 0.1667, 0.3786], ["Si", 0.5, 0.5, 0.3786], ["Si", 0.6667, 0.8333, 0.3786], ["Si", 0.5, 1.0, 0.3786], ["Si", 0.6667, 0.3333, 0.3786], ["Si", 0.8333, 0.6667, 0.3786], ["Si", 0.8333, 0.1667, 0.3786], ["C", 0.1667, 0.6667, 0.3648], ["C", 0.3333, 0.0, 0.3648], ["C", 0.1667, 0.1667, 0.3648], ["C", 0.3333, 0.5, 0.3648], ["C", 0.5, 0.8333, 0.3648], ["C", 0.5, 0.3333, 0.3648], ["C", 0.6667, 0.6667, 0.3648], ["C", 0.8333, 0.0, 0.3648], ["C", 0.6667, 0.1667, 0.3648], ["C", 0.8333, 0.5, 0.3648], ["C", 0.0, 0.8333, 0.3648], ["C", 0.0, 0.3333, 0.3648], ["H", 0.1667, 0.6667, 0.3414], ["H", 0.3333, 0.0, 0.3414], ["H", 0.1667, 0.1667, 0.3414], ["H", 0.3333, 0.5, 0.3414], ["H", 0.5, 0.8333, 0.3414], ["H", 0.5, 0.3333, 0.3414], ["H", 0.6667, 0.6667, 0.3414], ["H", 0.8333, 0.0, 0.3414], ["H", 0.6667, 0.1667, 0.3414], ["H", 0.8333, 0.5, 0.3414], ["H", 0.0, 0.8333, 0.3414], ["H", 0.0, 0.3333, 0.3414], ["Si", 0.9974, 0.4962, 0.0003], ["Si", 0.1663, 0.8307, 0.0027], ["Si", 0.0016, 0.9993, 0.0002], ["Si", 0.1694, 0.3352, 0.0006], ["Si", 0.3334, 0.6648, 0.0007], ["Si", 0.3322, 0.1619, 0.0], ["Si", 0.5036, 0.4998, 0.9999], ["Si", 0.6634, 0.8328, 0.9988], ["Si", 0.4965, 0.9966, 0.9987], ["Si", 0.6672, 0.3347, 0.9986], ["Si", 0.8348, 0.6668, 0.0002], ["Si", 0.8374, 0.1643, 0.9981], ["C", 0.1657, 0.6629, 0.0142], ["C", 0.3341, 0.9984, 0.0144], ["C", 0.1681, 0.1666, 0.0136], ["C", 0.3365, 0.5005, 0.0139], ["C", 0.4988, 0.833, 0.0134], ["C", 0.4994, 0.3303, 0.0129], ["C", 0.6677, 0.6683, 0.0133], ["C", 0.8325, 0.9976, 0.0128], ["C", 0.6673, 0.1649, 0.0111], ["C", 0.8325, 0.499, 0.0139], ["C", 0.0006, 0.833, 0.0143], ["C", 0.9999, 0.331, 0.0138], ["Si", 0.1663, 0.6654, 0.0553], ["Si", 0.334, 0.0001, 0.0553], ["Si", 0.1671, 0.1667, 0.0549], ["Si", 0.334, 0.5002, 0.055], ["Si", 0.4999, 0.8334, 0.0548], ["Si", 0.4998, 0.3326, 0.0546], ["Si", 0.6668, 0.6674, 0.0546], ["Si", 0.8328, 0.9995, 0.0544], ["Si", 0.6669, 0.1663, 0.0539], ["Si", 0.8329, 0.4996, 0.0548], ["Si", 0.9996, 0.8332, 0.0552], ["Si", 0.9995, 0.3325, 0.0548], ["C", 0.1667, 0.5, 0.0686], ["C", 0.3333, 0.8333, 0.0686], ["C", 0.1667, 1.0, 0.0686], ["C", 0.3333, 0.3333, 0.0686], ["C", 0.5, 0.6667, 0.0686], ["C", 0.5, 0.1667, 0.0686], ["C", 0.6667, 0.5, 0.0686], ["C", 0.8333, 0.8333, 0.0686], ["C", 0.6667, 1.0, 0.0686], ["C", 0.8333, 0.3333, 0.0686], ["C", 0.0, 0.6667, 0.0686], ["C", 0.0, 0.1667, 0.0686], ["Si", 0.1667, 0.5, 0.11], ["Si", 0.3333, 0.8333, 0.11], ["Si", 0.1667, 1.0, 0.11], ["Si", 0.3333, 0.3333, 0.11], ["Si", 0.5, 0.6667, 0.11], ["Si", 0.5, 0.1667, 0.11], ["Si", 0.6667, 0.5, 0.11], ["Si", 0.8333, 0.8333, 0.11], ["Si", 0.6667, 1.0, 0.11], ["Si", 0.8333, 0.3333, 0.11], ["Si", 0.0, 0.6667, 0.11], ["Si", 0.0, 0.1667, 0.11], ["C", 0.1667, 0.6667, 0.1238], ["C", 0.3333, 0.0, 0.1238], ["C", 0.1667, 0.1667, 0.1238], ["C", 0.3333, 0.5, 0.1238], ["C", 0.5, 0.8333, 0.1238], ["C", 0.5, 0.3333, 0.1238], ["C", 0.6667, 0.6667, 0.1238], ["C", 0.8333, 0.0, 0.1238], ["C", 0.6667, 0.1667, 0.1238], ["C", 0.8333, 0.5, 0.1238], ["C", 0.0, 0.8333, 0.1238], ["C", 0.0, 0.3333, 0.1238], ["Si", 0.1667, 0.6667, 0.165], ["Si", 0.3333, 0.0, 0.165], ["Si", 0.1667, 0.1667, 0.165], ["Si", 0.3333, 0.5, 0.165], ["Si", 0.5, 0.8333, 0.165], ["Si", 0.5, 0.3333, 0.165], ["Si", 0.6667, 0.6667, 0.165], ["Si", 0.8333, 0.0, 0.165], ["Si", 0.6667, 0.1667, 0.165], ["Si", 0.8333, 0.5, 0.165], ["Si", 0.0, 0.8333, 0.165], ["Si", 0.0, 0.3333, 0.165], ["C", 1.0, 0.5, 0.1786], ["C", 0.1667, 0.8333, 0.1786], ["C", 0.0, 0.0, 0.1786], ["C", 0.1667, 0.3333, 0.1786], ["C", 0.3333, 0.6667, 0.1786], ["C", 0.3333, 0.1667, 0.1786], ["C", 0.5, 0.5, 0.1786], ["C", 0.6667, 0.8333, 0.1786], ["C", 0.5, 1.0, 0.1786], ["C", 0.6667, 0.3333, 0.1786], ["C", 0.8333, 0.6667, 0.1786], ["C", 0.8333, 0.1667, 0.1786], ["Si", 1.0, 0.5, 0.22], ["Si", 0.1667, 0.8333, 0.22], ["Si", 0.0, 0.0, 0.22], ["Si", 0.1667, 0.3333, 0.22], ["Si", 0.3333, 0.6667, 0.22], ["Si", 0.3333, 0.1667, 0.22], ["Si", 0.5, 0.5, 0.22], ["Si", 0.6667, 0.8333, 0.22], ["Si", 0.5, 1.0, 0.22], ["Si", 0.6667, 0.3333, 0.22], ["Si", 0.8333, 0.6667, 0.22], ["Si", 0.8333, 0.1667, 0.22], ["C", 0.1667, 0.6667, 0.2338], ["C", 0.3333, 0.0, 0.2338], ["C", 0.1667, 0.1667, 0.2338], ["C", 0.3333, 0.5, 0.2338], ["C", 0.5, 0.8333, 0.2338], ["C", 0.5, 0.3333, 0.2338], ["C", 0.6667, 0.6667, 0.2338], ["C", 0.8333, 0.0, 0.2338], ["C", 0.6667, 0.1667, 0.2338], ["C", 0.8333, 0.5, 0.2338], ["C", 0.0, 0.8333, 0.2338], ["C", 0.0, 0.3333, 0.2338], ["H", 0.1667, 0.6667, 0.2571], ["H", 0.3333, 0.0, 0.2571], ["H", 0.1667, 0.1667, 0.2571], ["H", 0.3333, 0.5, 0.2571], ["H", 0.5, 0.8333, 0.2571], ["H", 0.5, 0.3333, 0.2571], ["H", 0.6667, 0.6667, 0.2571], ["H", 0.8333, 0.0, 0.2571], ["H", 0.6667, 0.1667, 0.2571], ["H", 0.8333, 0.5, 0.2571], ["H", 0.0, 0.8333, 0.2571], ["H", 0.0, 0.3333, 0.2571], ["Mg", 0.1524, 0.871, 0.7299], ["O", 0.8516, 0.6647, 0.6343], ["O", 0.6488, 0.6855, 0.8536], ["O", 0.1538, 0.805, 0.6339], ["O", 0.6617, 0.9656, 0.8054], ["Mg", 0.9704, 0.1346, 0.658], ["Nb", 0.4198, 0.2861, 0.8939], ["O", 0.1696, 0.8248, 0.9668], ["O", 0.6271, 0.1333, 0.8522], ["O", 0.9637, 0.585, 0.792], ["O", 0.9242, 0.4194, 0.8534], ["O", 0.1578, 0.704, 0.8442], ["Nb", 0.2792, 0.6341, 0.8353], ["O", 0.0385, 0.2575, 0.9035], ["O", 0.5186, 0.374, 0.6823], ["O", 0.0094, 0.6495, 0.7303], ["Nb", 0.8087, 0.8325, 0.7091], ["O", 0.1526, 0.4868, 0.7386], ["O", 0.2288, 0.2839, 0.774], ["O", 0.6346, 0.6656, 0.6853], ["O", 0.9884, 0.93, 0.7331], ["O", 0.7221, 0.6152, 0.7303], ["O", 0.3474, 0.1862, 0.6352], ["O", 0.1781, 0.3424, 0.9652], ["O", 0.2119, 0.4824, 0.8605], ["Mg", 0.5083, 0.1863, 0.6555], ["O", 0.9715, 0.3055, 0.6844], ["O", 0.9565, 0.7639, 0.8618], ["O", 0.3236, 0.3388, 0.917], ["O", 0.4833, 0.4152, 0.7946], ["O", 0.8474, 0.5045, 0.6792], ["Mg", 0.3492, 0.4933, 0.9446], ["Nb", 0.7374, 0.0179, 0.7671], ["Nb", 0.0225, 0.702, 0.6672], ["O", 0.4387, 0.5487, 0.7448], ["Mg", 0.1283, 0.7709, 0.8846], ["O", 0.6755, 0.343, 0.6335], ["Nb", 0.8204, 0.8004, 0.8797], ["O", 0.3712, 0.0952, 0.9013], ["O", 0.6139, 0.3869, 0.9012], ["Mg", 0.8285, 0.0927, 0.9001], ["O", 0.4813, 0.0069, 0.6354], ["Mg", 0.9361, 0.5952, 0.8332], ["O", 0.4416, 0.8006, 0.8503], ["O", 0.3237, 0.1302, 0.9638], ["Mg", 0.04, 0.1765, 0.9436], ["O", 0.6445, 0.8388, 0.9626], ["O", 0.804, 0.9865, 0.8592], ["Mg", 0.342, 0.3464, 0.656], ["Mg", 0.6808, 0.5243, 0.6565], ["Mg", 0.4011, 0.2385, 0.7707], ["O", 0.4726, 0.9786, 0.9621], ["Mg", 0.9292, 0.8376, 0.9392], ["O", 0.533, 0.3285, 0.7385], ["Nb", 0.1609, 0.4561, 0.699], ["O", 0.9811, 0.4919, 0.634], ["O", 0.8239, 0.2908, 0.9027], ["O", 0.6765, 0.3485, 0.9628], ["O", 0.6718, 0.13, 0.7513], ["Mg", 0.7233, 0.3302, 0.8702], ["O", 0.1616, 0.3195, 0.6367], ["Nb", 0.503, 0.7026, 0.6607], ["Nb", 0.5584, 0.5048, 0.8336], ["Nb", 0.026, 0.4101, 0.8858], ["O", 0.9207, 0.7801, 0.6851], ["Nb", 0.3437, 0.4856, 0.78], ["O", 0.768, 0.6733, 0.9094], ["O", 0.3301, 0.6603, 0.9643], ["O", 0.8984, 0.954, 0.9075], ["O", 0.4575, 0.6558, 0.916], ["O", 0.6474, 0.8253, 0.6341], ["Nb", 0.0923, 0.6227, 0.7624], ["O", 0.6661, 0.2122, 0.6831], ["O", 0.835, 0.1854, 0.6343], ["O", 0.3254, 0.8261, 0.9191], ["O", 0.837, 0.9866, 0.6892], ["O", 0.0075, 0.004, 0.9648], ["O", 0.0811, 0.5808, 0.9056], ["O", 0.7109, 0.473, 0.8374], ["Nb", 0.8364, 0.3361, 0.6615], ["O", 0.1148, 0.8833, 0.9175], ["Nb", 0.1057, 0.1323, 0.743], ["O", 0.9402, 0.1212, 0.7652], ["Mg", 0.1576, 0.655, 0.9455], ["O", 0.2498, 0.0806, 0.7481], ["O", 0.3444, 0.6776, 0.6341], ["Nb", 0.5455, 0.4899, 0.7175], ["O", 0.8555, 0.1717, 0.9619], ["O", 0.1395, 0.5963, 0.6814], ["O", 0.6993, 0.8639, 0.7432], ["O", 0.5116, 0.5022, 0.9645], ["O", 0.9954, 0.4933, 0.9645], ["Mg", 0.6418, 0.2433, 0.7232], ["Mg", 0.3313, 0.8451, 0.6588], ["O", 0.5054, 0.5158, 0.6343], ["Nb", 0.6294, 0.9677, 0.8479], ["O", 0.1892, 0.852, 0.6874], ["Mg", 0.8286, 0.3258, 0.9453], ["O", 0.4127, 0.3503, 0.8544], ["O", 0.1527, 0.2422, 0.7099], ["O", 0.3495, 0.5022, 0.6852], ["O", 0.6186, 0.9502, 0.9007], ["O", 0.2368, 0.8098, 0.7636], ["O", 0.4434, 0.5999, 0.8145], ["Mg", 0.6746, 0.5161, 0.9415], ["O", 0.4703, 0.8166, 0.6837], ["Nb", 0.295, 0.9773, 0.9374], ["Nb", 0.5096, 0.8275, 0.9319], ["O", 0.8363, 0.6706, 0.9647], ["O", 0.2138, 0.5525, 0.7945], ["O", 0.9962, 0.0023, 0.6347]]}, "definitions": "The barrier for holes is the channel's valence edge less the insulator's, and that for electrons is the insulator's conduction edge less the channel's. By our own rule, the glass's valence edge passes over one filled level for every 20 anions, which in oxides usually puts it 0.2 to 0.7 eV under the highest, and with nitrogen can put it further. Its conduction edge passes over up to as many empty levels that are spread over fewer than ten atoms.", "run_times": ["r²SCAN and HSE06 on the channel's crystal (8 atoms): 8 s on 16 vCPUs (Intel Xeon).", "melt, quench and vibrations of the glass with PET-MAD, 6 runs (110 atoms): 2,274 to 3,875 s each on 4 vCPUs (AMD EPYC).", "r²SCAN relaxation of the glass in the DFT code, 6 runs (110 atoms): 249 to 923 s each on 16 vCPUs (AMD EPYC, Intel Xeon).", "levels of the glass in the DFT code, once with HSE06 and twice with dielectric-dependent PBE0, 6 runs (110 atoms): 264 to 522 s each on 16 vCPUs (AMD EPYC, Intel Xeon).", "melt and quench of the insulator on the channel with PET-MAD, 10 runs (279 atoms): 679 to 2,061 s each on 16 vCPUs (AMD EPYC, Intel Xeon).", "r²SCAN relaxation of the stack in the DFT code, 10 runs (375 atoms): 231 to 369 s each on 16 vCPUs (AMD EPYC, Intel Xeon)."]}